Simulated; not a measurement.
{"formula": "Ti4Nb3Rh", "space_group": "Pmmm", "property": "plasma frequency and Fermi velocity", "method": {"name": "r²SCAN", "program": "The DFT code and BoltzTraP2 26.3.1", "known_error": "In our tests on 28 metals, its plasma frequencies missed the measured ones by 13% in the median and were mostly too high, most of all in the magnets Fe and FeSn, at 1.7 and 2.6 times the measured."}, "notes": ["BoltzTraP2 interpolated the bands from 913 irreducible k-points. The sums over the Fermi surface are at 300 K, without spin–orbit coupling. The plasma frequency is Drude's, unscreened. All electrons are taken to have one mean free path λ, which isn't calculated. Correlations that make electrons heavier are left out.", "These are the figures of the magnetic order that is given, and can change much with that order.", "The remaining notes are on the crystal's structure and ground state.", "r²SCAN can give a metal moments that are too large, or that the real one lacks, and can choose the wrong order."], "structure": {"cell": {"a": 3.161, "b": 4.538, "c": 9.267}, "sites": [["Ti", "1a", 0, 0, 0], ["Ti", "1c", 0, 0, 0.5], ["Ti", "2r", 0, 0.5, 0.2677], ["Nb", "1f", 0.5, 0.5, 0], ["Nb", "2s", 0.5, 0, 0.2509], ["Rh", "1h", 0.5, 0.5, 0.5]], "relaxed_in": "r²SCAN", "starting_structure": "a calculated one from the Alexandria database"}, "values": {"plasma_frequency_eV": 3.94, "rms_fermi_velocity_1e5_m_per_s": 2.74, "resistivity_times_mean_free_path_1e-16_ohm_m2": 9.45, "lowest_plasma_frequency_eV": 2.89, "highest_plasma_frequency_eV": 5.27, "resistivity_times_mean_free_path_along_best_axis_1e-16_ohm_m2": 5.69, "resistivity_times_mean_free_path_along_worst_axis_1e-16_ohm_m2": 16.5}, "ground_state": {"method": "r²SCAN", "program": "dft", "energy_above_hull_meV_per_atom": 79, "magnetic_order": "antiferromagnetic"}, "notes_on_the_results": {"notes": ["The plasma frequency is 5.27 eV along a, 3.23 along b and 2.89 along c, with a root mean square of 3.94. On their own k-mesh, these sums have 1.32 states per eV and atom at the Fermi level.", "The resistivity times λ is 5.69 × 10⁻¹⁶ Ω m² along a, 12.3 along b and 16.5 along c, with a harmonic mean of 9.45."]}, "run_times": {"this_property": ["r²SCAN single point with band energies, 9 runs (16 atoms, 320 k-points, spin-polarised): from 45 s (bands at 64 k-points) to 77 s (bands at 320 k-points) on 16 vCPUs (AMD EPYC), summing to 9.3 min.", "BoltzTraP2, band interpolation and Boltzmann transport, 4 runs (16 atoms, 32 bands): from 5 s (64 irreducible k-points) to 10 s (913 irreducible k-points) on 4 vCPUs (Intel Xeon), summing to 27 s.", "Together these used 2.5 vCPU-hours."]}}